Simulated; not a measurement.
{"title": "Next cycle's ligand exchange, on α-cristobalite SiO₂(101) with 4.9 single silanols per nm²: first BCl₃ binds at O–H and loses Cl as HCl; then H₂O replaces the grafted group's Cl with OH, releasing HCl (twice); and in this step SiCl₄ binds at the grafted group's O–H and loses Cl as HCl", "sort": "next cycle's ligand exchange", "process": "Steps of this sort occur in a precursor's half-cycle of atomic layer deposition. These molecules and this surface are one of many combinations that were calculated for comparison, and need not be a working process.", "equation": "B–O–H* + SiCl₄ → B–O–SiCl₃* + HCl", "notation": "A star marks what is bound to the surface. The atoms before a grafted atom count the surface's hydrogens that its ligands have taken, and it may be bonded to more.", "surface": "α-cristobalite SiO₂(101) with 4.9 single silanols per nm², carrying the product of O–H* + BCl₃ → O–BCl₂* + HCl, and then of O–BCl₂* + H₂O → O–BCl(OH)* + HCl, and then of O–BCl(OH)* + H₂O → O–B(OH)₂* + HCl. Its B atom is bonded to one O of the face's own", "molecules": ["BCl₃, boron trichloride", "H₂O, water", "SiCl₄, silicon tetrachloride", "HCl, hydrogen chloride"], "series": [{"series": "on α-cristobalite SiO₂(101) with 4.9 single silanols per nm²: first BCl₃ binds at O–H and loses Cl as HCl; then H₂O replaces the grafted group's Cl with OH, releasing HCl (twice); and in this step MCl₄ binds at the grafted group's O–H and loses Cl as HCl", "what_changes": "the central atom M", "here": "Si"}, {"series": "on α-cristobalite SiO₂(101) with 4.9 single silanols per nm², at a grafted M–OH: SiCl₄ binds at O–H and loses Cl as HCl", "what_changes": "the hydroxide or amide that is grafted beneath", "here": "B(OH)₂"}], "method": {"slab": "The slab was cut from the bulk crystal, with two sheets of tetrahedra. Its lowest layers are held at the bulk's places, and their cut bonds are capped with H. Its top was annealed with the learned potential PET-MAD-S 1.6, and r²SCAN+rVV10 then chose among several forms. The cell has r²SCAN+rVV10's own lattice constants. For this record DFT relaxed all but the 40 held atoms of the slab's 116 (BSi₃₂H₁₇O₆₆), in a periodic cell of 12.86 by 12.86 Å at 99° (1.63 nm²) that is 27.5 Å high. Any DFT that went into making the slab beforehand, as for its lattice constants, was done in our DFT code, another plane-wave PAW code.", "dft": "Plane-wave PAW DFT in VASP 6.6.1, with a cutoff of 500 eV, the Γ point alone, Gaussian smearing of 0.01 eV and a dipole correction. Each gas is one molecule in a box, at the same cutoff. The PAW datasets are VASP's B_GW, Cl_h, H_GW, O_GW_new and Si, whose projectors are applied in real space on slabs. Structures were converged on r²SCAN+rVV10's own forces, to 0.03 eV/Å unless a doubt says otherwise, by our optimiser, in which a learned potential only chooses the next point. Each energy is then a single point from a fresh start, with its total moment held at a whole number. Where a closed shell on a slab had orbitals that polarise easily, or a narrow gap, a start with opposed moments was tried too, and a triplet if that won, if the gap was narrow or, in r²SCAN+rVV10, if one atom had filled and empty levels close together. A molecule with a small gap was tried at other total moments. Other methods began from r²SCAN+rVV10's moments, and on a slab kept an open shell's total. The lowest state is given, and that search can miss a lower one. The values in HSE06-D3(BJ), rev-vdW-DF2 and RPBE are such single points on r²SCAN+rVV10's structures, and not those methods' own minima or saddles. RPBE has no dispersion term, so can put a state that dispersion binds, as it does a large adsorbed molecule, far too high. Short launches in RPBE start each run, seed its spins, and print the charges of r²SCAN+rVV10's orbitals, which they then hold still. Their energies and forces, of which VASP can warn, aren't used.", "search": "Paths were searched with the potential PET-MAD (PET-MAD-S 1.6, learned from r²SCAN without spin), with D3(BJ) added. From 10 choices of reacting atoms it relaxed 216 poses with the bonds half made, tried to climb from 40 of them to saddles, and drove the bonds from 20 other starts, and found 25 paths, repeats included. The choices were of these sorts: at an OH bonded to one B, with that group's own hydrogen; at an OH bonded to one B, whose proton is passed on by an OH bonded to one B; at an OH bonded to one B, whose proton is passed on by an OH bonded to one Si. A second learned potential made 162 further searches for saddles and relaxed 200 poses of the adsorbed gas. 5 of the lowest paths were then tried in DFT. The record gives one that runs downhill from the gas if there is one, and otherwise the lowest, preferring those without side reactions. Each saddle has a negative curvature in DFT, and was followed down on both sides. A lower path, or another reaction altogether, may exist. Any barrier between the gas and the path's start wasn't searched for in DFT.", "zero_point_terms": "They are harmonic, from the vibrations of 8 atoms at and around the reacting bonds, with all the others held. Each is for r²SCAN+rVV10's own states, and needn't suit a method whose value is between others. DFT's are from central differences of 0.03 Å, which soften the turning of an X–H, so that a free H₂'s or HF's reads up to about 200i cm⁻¹. "}, "known_errors": ["This sort of step missed our check against measurements. Against 4 measured apparent activation energies, of silanes with silica's OH and of water with Al–CH₃, with zero-point terms added, r²SCAN+rVV10 was off by 0.27 eV on average (31% of their mean size), and too low in 2. On the same structures the error was 0.26 eV (30%) in HSE06-D3(BJ), 0.28 eV (33%) in rev-vdW-DF2, 0.48 eV (56%) in RPBE. Of 5 differences over 0.3 eV between those cases, r²SCAN+rVV10 had the right sign in 3, and was off by 0.45 eV (55%) on average. One reference was measured in supercritical CO₂, and one is our slope through two measured rates. No barrier of a metal precursor, or on a nitride, was checked. As a rough test of energies, one molecule's ligand exchanges in r²SCAN+rVV10 released this share of a whole cycle's measured heat, which includes the film's condensation: 72% for Al₂O₃. These checks, and any counts of repeated searches, are from calculations in our DFT code, another code. On our DFT code's structures for 81 cases, VASP's barriers and energies differed from that code's by a mean 0.016 eV in r²SCAN+rVV10 (1.4% of their mean size), by 0.009 eV or less in HSE06-D3(BJ) and RPBE (under 1%), and by 0.031 eV in rev-vdW-DF2 (3%). In the 38 quickest of 64 cases that were repeated whole, r²SCAN+rVV10's values differed by a median 0.013 eV (1%). But three of those searches ended with another path or site, and had values up to fourfold, or 1.5 eV, apart.", "In 97 random steps of this kind, searched with one potential, a second search with twice the tries found a path more than 0.1 eV lower, or one with no barrier, in 16, where barriers averaged 0.9 eV. Three slower ones hadn't ended, and neither search can find a mechanism that wasn't among its routes.", "In our DFT code, a finer k-mesh moved barriers and reaction energies by under 0.01 eV on average (under 1%), and by 0.17 eV at most.", "Energies are electronic ones, extrapolated to no smearing, with no zero-point, thermal or entropy terms and no spin–orbit coupling. They hold for this slab and coverage, and the slab's size wasn't varied for this case."], "reacting_bonds": {"site_and_mechanism": "at an OH bonded to one B, with that group's own hydrogen", "bonds_to_form": ["H116–Cl119", "Si117–O115"], "bonds_to_break": ["O115–H116", "Si117–Cl119"]}, "outcome": "Two saddles were found on the path.", "values": [{"quantity": "barrier", "definition": "The energy of saddle 2 less that of the path's start. It's the path's largest rise from a minimum to a later saddle.", "eV": {"r²SCAN+rVV10": 1.09, "HSE06-D3(BJ)": 1.18, "rev-vdW-DF2": 1.05, "RPBE": 1.11}, "agreement": "The slab's 3 methods with dispersion span 0.13 eV, or 12% of r²SCAN+rVV10's value.", "zero_point_term_to_add_eV": {"r²SCAN+rVV10": -0.05}}, {"quantity": "saddle's energy from the gas", "definition": "The energy of saddle 2 less that of the reactants apart. It's negative where the saddle lies below the gas's level.", "eV": {"r²SCAN+rVV10": 0.64, "HSE06-D3(BJ)": 0.66, "rev-vdW-DF2": 0.64, "RPBE": 1.4}, "agreement": "The slab's 3 methods with dispersion agree on the sign, and span 0.02 eV, or 3% of r²SCAN+rVV10's value. RPBE, without dispersion, has the same sign as r²SCAN+rVV10.", "zero_point_term_to_add_eV": {"r²SCAN+rVV10": -0.04}}, {"quantity": "reverse barrier", "definition": "The energy of saddle 2 less that of the path's end. It's the largest such rise on the way back from the path's end.", "eV": {"r²SCAN+rVV10": 1.18, "HSE06-D3(BJ)": 1.22, "rev-vdW-DF2": 1.11, "RPBE": 1.3}, "agreement": "The slab's 3 methods with dispersion span 0.11 eV, or 9% of r²SCAN+rVV10's value.", "zero_point_term_to_add_eV": {"r²SCAN+rVV10": 0.04}}, {"quantity": "largest rise", "definition": "Each method's own largest rise from one state to a later one, between the reactants and the products, among the states that it calculated. In r²SCAN+rVV10 it's from the path's start to saddle 2.", "eV": {"r²SCAN+rVV10": 1.09, "HSE06-D3(BJ)": 1.18, "rev-vdW-DF2": 1.05, "RPBE": 1.4}, "agreement": "The slab's 3 methods with dispersion span 0.13 eV, or 12% of r²SCAN+rVV10's value.", "zero_point_term_to_add_eV": {"r²SCAN+rVV10": -0.05}}, {"quantity": "adsorption energy", "definition": "The energy of the path's start less that of the reactants apart. It's negative where the gas binds, before it reacts. Only places near the reacting sites were searched.", "eV": {"r²SCAN+rVV10": -0.45, "HSE06-D3(BJ)": -0.52, "rev-vdW-DF2": -0.41, "RPBE": 0.29}, "agreement": "The slab's 3 methods with dispersion agree on the sign, and span 0.11 eV, or 24% of r²SCAN+rVV10's value. RPBE, without dispersion, has the opposite sign to r²SCAN+rVV10.", "zero_point_term_to_add_eV": {"r²SCAN+rVV10": 0.01}}, {"quantity": "reaction energy", "definition": "The energy of the products apart less that of the reactants apart. It's negative where the step releases energy. The surface after was relaxed from this path's end, and may not be in its lowest form.", "eV": {"r²SCAN+rVV10": -0.1, "HSE06-D3(BJ)": -0.12, "rev-vdW-DF2": -0.06, "RPBE": 0.13}, "agreement": "The slab's 3 methods with dispersion agree on the sign, and span 0.06 eV. RPBE, without dispersion, has the opposite sign to r²SCAN+rVV10.", "zero_point_term_to_add_eV": {"r²SCAN+rVV10": -0.13}}, {"quantity": "reaction energy to the lowest product found", "definition": "The same equation's energy, to the lowest product of a separate search over sites and conformers, which a learned potential proposed and DFT relaxed. No path to that product was calculated. This case's series take this value. Its route or site, before it relaxed: at an OH bonded to one B, with that group's own hydrogen. In it O115 is bonded to B111 and Si117; Si117 is bonded to O115, Cl118, Cl120 and Cl121. It's the lower of the two in r²SCAN+rVV10, but in RPBE the product of the plain reaction energy lies lower.", "eV": {"r²SCAN+rVV10": -0.22, "HSE06-D3(BJ)": -0.28, "rev-vdW-DF2": -0.19, "RPBE": 0.27}, "agreement": "The slab's 3 methods with dispersion agree on the sign, and span 0.09 eV, or 41% of r²SCAN+rVV10's value. RPBE, without dispersion, has the opposite sign to r²SCAN+rVV10."}, {"quantity": "reaction energy before anything leaves", "definition": "The energy of the path's end less that of the reactants apart.", "eV": {"r²SCAN+rVV10": -0.54, "HSE06-D3(BJ)": -0.56, "rev-vdW-DF2": -0.47, "RPBE": 0.1}, "agreement": "The slab's 3 methods with dispersion agree on the sign, and span 0.09 eV, or 17% of r²SCAN+rVV10's value. RPBE, without dispersion, has the opposite sign to r²SCAN+rVV10.", "zero_point_term_to_add_eV": {"r²SCAN+rVV10": -0.09}}, {"quantity": "desorption energy of what leaves", "definition": "The energy of the products apart less that of the path's end. It includes the surface's relaxation afterwards, and no barrier to it was searched for.", "eV": {"r²SCAN+rVV10": 0.44, "HSE06-D3(BJ)": 0.44, "rev-vdW-DF2": 0.41, "RPBE": 0.03}, "agreement": "The slab's 3 methods with dispersion agree on the sign, and span 0.03 eV, or 7% of r²SCAN+rVV10's value.", "zero_point_term_to_add_eV": {"r²SCAN+rVV10": -0.05}}], "rate_constants": {"about": "log₁₀ of rates in s⁻¹ over one saddle at one site, by harmonic transition-state theory. Each takes its method's energies, and r²SCAN+rVV10's quantum vibrations of the atoms that the zero-point terms cover, with those under 50 cm⁻¹ raised to that. The spread is that of the methods with dispersion. It isn't the whole error, since tunnelling, other paths, anharmonic motion and the other atoms' entropy are left out. None is given where a barrier is too low for the theory, or from a molecule that the method binds by under 3kT. They haven't been checked against measurements, and aren't rates of growth or etching.", "tables": [{"of": "From the gas over saddle 2. It's for a free site and an ideal gas at 1 Torr, and holds while adsorbed molecules mostly desorb again. None is given where they would mostly fill the site.", "rates": [{"celsius": 100, "log10_per_second": {"r²SCAN+rVV10": -7.9, "HSE06-D3(BJ)": -8.1, "rev-vdW-DF2": -7.8, "RPBE": -18.2}, "spread_in_decades": 0.3}, {"celsius": 200, "log10_per_second": {"r²SCAN+rVV10": -6.0, "HSE06-D3(BJ)": -6.2, "rev-vdW-DF2": -6.0, "RPBE": -14.1}, "spread_in_decades": 0.2}, {"celsius": 300, "log10_per_second": {"r²SCAN+rVV10": -4.8, "HSE06-D3(BJ)": -5.0, "rev-vdW-DF2": -4.8, "RPBE": -11.5}, "spread_in_decades": 0.2}, {"celsius": 400, "log10_per_second": {"r²SCAN+rVV10": -3.9, "HSE06-D3(BJ)": -4.0, "rev-vdW-DF2": -3.9, "RPBE": -9.6}, "spread_in_decades": 0.1}]}, {"of": "From the path's start over saddle 2. The molecule can desorb instead, so this doesn't rank gases by how readily they react.", "rates": [{"celsius": 100, "log10_per_second": {"r²SCAN+rVV10": -2.4, "HSE06-D3(BJ)": -3.5, "rev-vdW-DF2": -1.8, "RPBE": null}, "spread_in_decades": 1.7}, {"celsius": 200, "log10_per_second": {"r²SCAN+rVV10": 0.5, "HSE06-D3(BJ)": -0.4, "rev-vdW-DF2": 1.0, "RPBE": null}, "spread_in_decades": 1.4}, {"celsius": 300, "log10_per_second": {"r²SCAN+rVV10": 2.5, "HSE06-D3(BJ)": 1.7, "rev-vdW-DF2": 2.8, "RPBE": null}, "spread_in_decades": 1.1}, {"celsius": 400, "log10_per_second": {"r²SCAN+rVV10": 3.8, "HSE06-D3(BJ)": 3.2, "rev-vdW-DF2": 4.1, "RPBE": null}, "spread_in_decades": 0.9}]}, {"of": "Backwards from the path's end over saddle 2. The molecule can desorb instead, so this doesn't rank gases by how readily they react.", "rates": [{"celsius": 100, "log10_per_second": {"r²SCAN+rVV10": -5.0, "HSE06-D3(BJ)": -5.5, "rev-vdW-DF2": -4.0, "RPBE": null}, "spread_in_decades": 1.5}, {"celsius": 200, "log10_per_second": {"r²SCAN+rVV10": -1.6, "HSE06-D3(BJ)": -2.0, "rev-vdW-DF2": -0.8, "RPBE": null}, "spread_in_decades": 1.2}, {"celsius": 300, "log10_per_second": {"r²SCAN+rVV10": 0.7, "HSE06-D3(BJ)": 0.3, "rev-vdW-DF2": 1.3, "RPBE": null}, "spread_in_decades": 1.0}, {"celsius": 400, "log10_per_second": {"r²SCAN+rVV10": 2.2, "HSE06-D3(BJ)": 1.9, "rev-vdW-DF2": 2.8, "RPBE": null}, "spread_in_decades": 0.9}]}]}, "notes": ["HSE06-D3(BJ)'s exact exchange is on VASP's coarser grid (PRECFOCK = Fast). "], "states": {"about": "All of these are r²SCAN+rVV10's, unless a key names another method. An atom's number is its place in the cell, and a bonded neighbour is any atom within about 1.3 times the sum of the covalent radii, which at a saddle can be a mere contact. Energies count from the surface before the step, with any arriving gas far away. An imaginary wavenumber is from DFT's curvature along a direction that the optimiser's model gave, so its size is roughly a lower limit. Stiff vibrations are the harmonic ones above 1300 cm⁻¹, of the atoms around the reacting bonds alone. A slab's gap and edges are those of the whole thin slab at its k-points, surface states and underside included, so they aren't the material's own. Where a molecule has no bound empty level, its LUMO is a state of its box. The dipole is the whole cell's, and is positive where its positive end is on top. Bader's charges are from VASP's smooth valence density, in basins that critic2 found, and in tests lay up to 0.23 e from those of our DFT code (about 6% of Si's, and 10% of H's). ", "in_order": [{"state": "the surface before the step", "is": "a minimum", "lengths_Å": {"O115–H116": 0.97}, "stiff_vibrations_per_cm": [1313, 3730], "bonded_neighbours_Å": {"O115": "H116 0.97, B111 1.37", "H116": "O115 0.97"}, "bader_charges_e": {"O115": -1.46, "H116": 0.68}, "gap_eV": {"r²SCAN+rVV10": 6.63, "HSE06-D3(BJ)": 7.7}, "band_edges_from_the_vacuum_eV": {"r²SCAN+rVV10": {"highest_filled": -8.05, "lowest_empty": -1.42}, "HSE06-D3(BJ)": {"highest_filled": -8.98, "lowest_empty": -1.28}}, "dipole_e_Å": 0.03}, {"state": "the arriving gas", "is": "a molecule of SiCl₄", "lengths_Å": {"Si117–Cl119": 2.02}, "bonded_neighbours_Å": {"Si117": "Cl119 2.02, Cl121 2.02, Cl120 2.02, Cl118 2.02", "Cl119": "Si117 2.02"}, "bader_charges_e": {"Si117": 2.91, "Cl119": -0.73}, "homo_lumo_gap_eV": {"r²SCAN+rVV10": 7.12, "HSE06-D3(BJ)": 7.92}}, {"state": "the path's start", "is": "a minimum", "energy_eV": -0.45, "lengths_Å": {"H116–Cl119": 3.99, "Si117–O115": 5.42, "O115–H116": 0.97, "Si117–Cl119": 2.02}, "stiff_vibrations_per_cm": [1311, 3731], "bonded_neighbours_Å": {"O115": "H116 0.97, B111 1.37", "H116": "O115 0.97", "Si117": "Cl119 2.02, Cl118 2.02, Cl121 2.02, Cl120 2.03", "Cl119": "Si117 2.02"}, "bader_charges_e": {"O115": -1.5, "H116": 0.71, "Si117": 2.89, "Cl119": -0.72, "sum over the atoms from the gas": 0.01}, "gap_eV": {"r²SCAN+rVV10": 6.52, "HSE06-D3(BJ)": 7.58}, "dipole_e_Å": -0.01}, {"state": "saddle 1", "is": "a saddle", "energy_eV": 0.64, "lengths_Å": {"H116–Cl119": 2.13, "Si117–O115": 1.92, "O115–H116": 0.98, "Si117–Cl119": 2.2}, "angles_deg": {"O115–H116–Cl119": 111, "Si117–Cl119–H116": 66, "H116–O115–Si117": 104, "Cl119–Si117–O115": 79}, "stiff_vibrations_per_cm": [1390, 3442], "bonded_neighbours_Å": {"O115": "H116 0.98, B111 1.44, Si117 1.92", "H116": "O115 0.98", "Si117": "O115 1.92, Cl118 2.05, Cl120 2.06, Cl121 2.13, Cl119 2.20", "Cl119": "Si117 2.20"}, "bader_charges_e": {"O115": -1.54, "H116": 0.7, "Si117": 2.9, "Cl119": -0.71}, "gap_eV": {"r²SCAN+rVV10": 5.15, "HSE06-D3(BJ)": 6.05}, "dipole_e_Å": -0.22}, {"state": "intermediate 1", "is": "a minimum", "energy_eV": 0.59, "lengths_Å": {"H116–Cl119": 2.09, "Si117–O115": 1.83, "O115–H116": 0.99, "Si117–Cl119": 2.27}}, {"state": "saddle 2", "is": "a saddle", "energy_eV": 0.64, "lengths_Å": {"H116–Cl119": 1.8, "Si117–O115": 1.76, "O115–H116": 1.05, "Si117–Cl119": 2.56}, "angles_deg": {"O115–H116–Cl119": 133, "Si117–Cl119–H116": 57, "H116–O115–Si117": 98, "Cl119–Si117–O115": 72}, "stiff_vibrations_per_cm": [1351, 2467], "bonded_neighbours_Å": {"O115": "H116 1.05, B111 1.45, Si117 1.76", "H116": "O115 1.05", "Si117": "O115 1.76, Cl120 2.02, Cl118 2.02, Cl121 2.11, Cl119 2.56", "Cl119": "Si117 2.56"}, "bader_charges_e": {"O115": -1.57, "H116": 0.68, "Si117": 2.92, "Cl119": -0.66}, "gap_eV": {"r²SCAN+rVV10": 5.61, "HSE06-D3(BJ)": 6.49}, "dipole_e_Å": 0.02}, {"state": "the path's end", "is": "a minimum", "energy_eV": -0.54, "lengths_Å": {"H116–Cl119": 1.3, "Si117–O115": 1.6, "O115–H116": 4.22, "Si117–Cl119": 4.26}, "stiff_vibrations_per_cm": [1303, 2694], "bonded_neighbours_Å": {"O115": "B111 1.38, Si117 1.60", "H116": "Cl119 1.30", "Si117": "O115 1.60, Cl120 2.01, Cl118 2.02, Cl121 2.04", "Cl119": "H116 1.30"}, "bader_charges_e": {"O115": -1.61, "H116": 0.36, "Si117": 3.0, "Cl119": -0.36}, "gap_eV": {"r²SCAN+rVV10": 6.59, "HSE06-D3(BJ)": 7.63}, "dipole_e_Å": 0.11}, {"state": "the surface after the step", "is": "a minimum", "lengths_Å": {"Si117–O115": 1.6}, "stiff_vibrations_per_cm": [1303], "bonded_neighbours_Å": {"O115": "B111 1.38, Si117 1.60", "Si117": "O115 1.60, Cl120 2.01, Cl118 2.03, Cl121 2.04"}, "bader_charges_e": {"O115": -1.61, "Si117": 3.0}, "gap_eV": {"r²SCAN+rVV10": 6.54, "HSE06-D3(BJ)": 7.52}, "band_edges_from_the_vacuum_eV": {"r²SCAN+rVV10": {"highest_filled": -7.83, "lowest_empty": -1.3}, "HSE06-D3(BJ)": {"highest_filled": -8.76, "lowest_empty": -1.24}}, "dipole_e_Å": 0.26}, {"state": "the leaving gas", "is": "a molecule of HCl", "lengths_Å": {"H116–Cl119": 1.28}, "stiff_vibrations_per_cm": [2980], "bonded_neighbours_Å": {"H116": "Cl119 1.28", "Cl119": "H116 1.28"}, "bader_charges_e": {"H116": 0.3, "Cl119": -0.3}, "homo_lumo_gap_eV": {"r²SCAN+rVV10": 7.79, "HSE06-D3(BJ)": 8.31}}]}, "structures": {"about": "Positions in Å of the reacting groups and the atoms that hold them, with the vacuum along +z. The slab is periodic in its plane, so two bonded atoms may be printed a cell apart. The minima and saddles are r²SCAN+rVV10's.", "the path's start": "B111 2.06 11.32 14.80; O115 2.92 10.31 15.14; H116 2.86 9.51 14.60; Si117 4.36 5.25 16.44; Cl118 6.15 5.09 15.53; Cl119 2.88 5.56 15.09; Cl120 3.97 3.55 17.47; Cl121 4.41 6.82 17.71", "saddle 1": "B111 1.99 11.39 14.94; O115 2.41 10.16 15.55; H116 2.29 9.40 14.93; Si117 3.17 9.34 17.11; Cl118 5.19 9.44 16.80; Cl119 2.74 7.56 15.89; Cl120 2.69 8.29 18.82; Cl121 2.84 11.21 18.08", "saddle 2": "B111 2.07 11.47 14.94; O115 2.51 10.32 15.70; H116 2.34 9.37 15.30; Si117 3.42 9.82 17.13; Cl118 5.36 9.30 16.88; Cl119 2.80 7.71 15.83; Cl120 2.35 9.07 18.66; Cl121 3.72 11.78 17.86", "the path's end": "B111 2.01 11.40 14.99; O115 2.44 10.31 15.71; H116 2.06 6.32 14.38; Si117 3.09 9.93 17.13; Cl118 4.92 9.12 16.87; Cl119 2.94 6.09 15.30; Cl120 1.89 8.64 18.10; Cl121 3.31 11.62 18.27"}, "run_times": ["search for the lowest product with the learned potential PET-MAD and D3(BJ), 4 runs (116 to 121 atoms): 471 to 541 s each on 16 vCPUs (AMD EPYC).", "first guesses at the step's saddles with the learned potential PET-MAD and D3(BJ), 4 runs (116 to 121 atoms): 339 to 695 s each on 16 vCPUs (AMD EPYC).", "relaxations with a learned potential, and not DFT, 5 runs (114 to 121 atoms): 18 to 71 s each on one shared H100.", "checks of the proposed structures with the learned potential PET-MAD and D3(BJ), 5 runs (116 to 121 atoms): 26 to 1,874 s each on 8 vCPUs (AMD EPYC, Intel Xeon).", "r²SCAN+rVV10 relaxation in VASP, with the learned potential PET-MAD choosing the steps, 25 runs (112 to 121 atoms): 230 to 1,500 s each on 32 vCPUs (AMD EPYC, Intel Xeon).", "r²SCAN+rVV10 single point in VASP, after a rough start in RPBE, 30 runs (112 to 121 atoms): 189 to 1,094 s each on 32 vCPUs (AMD EPYC, Intel Xeon).", "r²SCAN+rVV10 relaxation of a molecule in VASP, with the learned potential PET-MAD choosing the steps, 4 runs (2 to 5 atoms): 74 to 182 s each on 8 vCPUs (AMD EPYC, Intel Xeon).", "r²SCAN+rVV10 single point of a molecule in VASP, after a rough start in RPBE, 4 runs (2 to 5 atoms): 86 to 111 s each on 8 vCPUs (AMD EPYC, Intel Xeon).", "search for the step's paths with the learned potential PET-MAD and D3(BJ) (121 atoms): 9,616 s on 16 vCPUs (AMD EPYC).", "searches for saddles and their ends with a learned potential, and not DFT, 3 runs (121 atoms): 35 to 444 s each on one shared H100.", "turning groups about their bonds, with no energies: 2 s on 4 vCPUs (Intel Xeon).", "r²SCAN+rVV10 search for saddles and their ends in VASP, with the learned potential PET-MAD choosing the steps (121 atoms): 15,644 s on 32 vCPUs (Intel Xeon).", "rev-vdW-DF2 single point in VASP, after a rough start in RPBE, 7 runs (116 to 121 atoms): 232 to 350 s each on 16 vCPUs (AMD EPYC, Intel Xeon).", "RPBE single point in VASP, after a rough start in RPBE, 7 runs (116 to 121 atoms): 150 to 240 s each on 16 vCPUs (AMD EPYC).", "HSE06-D3(BJ) single point in VASP, after a rough start in RPBE, 7 runs (116 to 121 atoms): 324 to 760 s each on 32 vCPUs (AMD EPYC, Intel Xeon).", "rev-vdW-DF2 single point of a molecule in VASP, after a rough start in RPBE, 2 runs (2 to 5 atoms): 31 to 49 s each on 8 vCPUs (AMD EPYC).", "RPBE single point of a molecule in VASP, after a rough start in RPBE, 2 runs (2 to 5 atoms): 17 to 23 s each on 8 vCPUs (AMD EPYC, Intel Xeon).", "HSE06-D3(BJ) single point of a molecule in VASP, after a rough start in RPBE, 2 runs (2 to 5 atoms): 22 to 42 s each on 8 vCPUs (AMD EPYC).", "r²SCAN+rVV10 force constants by finite differences in VASP, 6 runs (116 to 121 atoms): 1,174 to 6,805 s each on 32 vCPUs (AMD EPYC, Intel Xeon).", "r²SCAN+rVV10 force constants by finite differences in VASP, 2 runs (2 to 5 atoms): 250 to 1,068 s each on 8 vCPUs (AMD EPYC, Intel Xeon)."]}